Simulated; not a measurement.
{"formula": "Nd3Si2S8Br", "space_group": "C2/c", "property": "electric field gradients and quadrupole couplings", "method": {"name": "r²SCAN", "program": "our DFT code", "known_error": "In our tests on 74 crystals, 83 quadrupole couplings of various elements lay typically 10% from the measured ones, and within 25% four times in five, though small ones can be far off."}, "notes": ["The gradients are for atoms at rest. Vzz is the tensor's principal value of largest size. A coupling is the size of eQVzz/h, for the isotope's tabulated quadrupole moment Q (Stone, IAEA, INDC(NDS)-0833, 2021). A site's number counts its element's sites in the structure's order.", "Any hyperfine field from the 4f moments of Nd is left out.", "The remaining notes are on the crystal's structure and ground state.", "Nd is calculated as trivalent, with its 4f electrons held in the core, so their moment and levels are left out. Its PAW file is pslibrary's, regenerated with an added f projector that was set by agreement with VASP.", "The gap in r²SCAN is usually too narrow, but the 4f levels that are left out, above all Pr's and Tb's, can really lie inside a wide gap, and make the real one narrower still."], "caution": "Some of these results are doubtful; see the notes after them.", "values": {"sites": {"Nd1": {"Vzz_1e21_V_per_m2": null}, "Nd2": {"Vzz_1e21_V_per_m2": null}, "Si": {"Vzz_1e21_V_per_m2": -0.88, "asymmetry": 0.17}, "S1": {"Vzz_1e21_V_per_m2": 8.81, "asymmetry": 0.21, "isotope": "33S", "quadrupole_coupling_size_MHz": 14.8, "highest_NQR_line_MHz": 7.45}, "S2": {"Vzz_1e21_V_per_m2": 9.12, "asymmetry": 0.18, "isotope": "33S", "quadrupole_coupling_size_MHz": 15.3, "highest_NQR_line_MHz": 7.69}, "S3": {"Vzz_1e21_V_per_m2": 8.56, "asymmetry": 0.14, "isotope": "33S", "quadrupole_coupling_size_MHz": 14.4, "highest_NQR_line_MHz": 7.2}, "S4": {"Vzz_1e21_V_per_m2": 7.48, "asymmetry": 0.47, "isotope": "33S", "quadrupole_coupling_size_MHz": 12.6, "highest_NQR_line_MHz": 6.5}, "Br": {"Vzz_1e21_V_per_m2": -14.3, "asymmetry": 0.14, "Vzz_axis": "at 90° to its shortest bond (to Nd)", "isotope": "79Br", "quadrupole_coupling_size_MHz": 106, "highest_NQR_line_MHz": 53.4}}}, "structure": {"cell": {"a": 15.751, "b": 7.724, "c": 10.954, "beta": 97.38}, "sites": [["Nd", "4e", 0, 0.1098, 0.25], ["Nd", "8f", 0.1959, 0.3782, 0.6844], ["Si", "8f", 0.1599, 0.0343, 0.0299], ["S", "8f", 0.0666, 0.1566, 0.5485], ["S", "8f", 0.1454, 0.2485, 0.1446], ["S", "8f", 0.1483, 0.0944, 0.8403], ["S", "8f", 0.2165, 0.4289, 0.4151], ["Br", "4e", 0, 0.5053, 0.25]], "relaxed_in": "r²SCAN", "starting_structure": "a measured one from the Crystallography Open Database"}, "ground_state": {"method": "r²SCAN", "program": "our DFT code", "energy_above_hull_meV_per_atom": 0, "magnetic_order_without_4f_moments": "none"}, "notes_on_the_results": {"notes": ["In 10²¹ V/m², Vzz comes out as −13.1 (asymmetry 0.82) at Nd1 and −8.44 (asymmetry 0.72) at Nd2. That isn't given as a value, since the 4f electrons are frozen as a round shell, which leaves out their own gradient.", "By Löwdin's projections, Br's p orbital along the axis of Vzz holds 1.92 electrons, and the two across it 1.78 each on average. These counts move charge from anions to cations, so they compare only between sites with like neighbours, and to about 0.03 electron. In our tests an imbalance of under 0.2 electron followed the gradient poorly.", "Where the asymmetry is near 1, Vzz's sign and axis say little."]}, "run_times": {"this_property": ["Our DFT code, r²SCAN single point with electric field gradients (28 atoms, 72 k-points): 14 s on 16 vCPUs (AMD EPYC).", "Our DFT code, r²SCAN single point (28 atoms, 72 k-points): 21 s on 16 vCPUs (AMD EPYC).", "Together these used 9.3 vCPU-minutes."]}}